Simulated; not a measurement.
{"formula": "Fe3Rh4", "space_group": "I4/mmm", "property": "magnetic ground state among collinear orders", "method": {"name": "r²SCAN", "program": "dft", "known_error": "On metals of V to Ni other than oxides and halides in our tests, it told rightly whether a magnet has a net moment or is an antiferromagnet in 82 of 96, made strong magnets' net moments 14% too large on average, and gave moments to 13 of 22 that have no magnetic order. Its competing phases and elements may have used any of our builds. Put on one zero, their energies agreed within 0.13 meV per atom in nine of ten, but about one magnetic run in fifty ended in another state."}, "notes": ["The moments are spins alone, and a site's is that within a sphere whose radius is about 0.4 of its atom's shortest bond.", "A label such as Fe1 counts that element's sites, in the structure's order.", "Moments that are too large can reverse the polarisation's sign, as they do in iron.", "r²SCAN puts the magnetic metals Cr, Fe and Co too low in energy beside many of their compounds, so one that has been made can seem unstable, most of all where that element is among its competing phases.", "In our tests r²SCAN made most magnetic metals' net moments too large, a few by over half. A weak moment can be several times too large, and even a large one may not be real."], "caution": "Some of these results are doubtful; see the notes after them.", "values": {"magnetic_order": "ferromagnetic", "kind_of_order_is_decided_in_this_method": true, "net_moment_μB_per_formula_unit": 13.72, "magnetisation_T": 1.69, "site_moments_μB": {"Fe1": 3.39, "Fe2": 3.17, "Rh1": 1.08, "Rh2": 1.1}, "spin_polarisation_at_fermi_level_percent": -46, "list_of_orders": [{"order": "parallel spins", "energy_meV_per_magnetic_atom": 0}, {"order": "spins opposed in none of the Fe2–Fe2 pairs at 2.55 Å and half of the Fe1–Fe2 pairs at 5.15 Å", "energy_meV_per_magnetic_atom": 39}, {"order": "spins opposed in none of the Fe2–Fe2 pairs at 2.55 Å and all of the Fe1–Fe2 pairs at 5.15 Å", "energy_meV_per_magnetic_atom": 84}, {"order": "spins opposed in all of the Fe2–Fe2 pairs at 2.55 Å and none of the Fe1–Fe2 pairs at 5.15 Å", "energy_meV_per_magnetic_atom": 234}]}, "structure": {"cell": {"a": 2.943, "c": 21.799}, "sites": [["Fe", "2a", 0, 0, 0], ["Fe", "4e", 0, 0, 0.2837], ["Rh", "4e", 0, 0, 0.1506], ["Rh", "4e", 0, 0, 0.4327]], "relaxed_in": "r²SCAN", "starting_structure": "a calculated one from the Alexandria database"}, "ground_state": {"method": "r²SCAN", "program": "dft", "energy_above_hull_meV_per_atom": 101}, "notes_on_the_results": {"notes": ["By their coarse meshes of k-points, the list's energies can be several meV off.", "The polarisation is averaged over about 0.1 eV, and is negative since it favours the minority spin.", "The crystal's relaxation moved far from the starting structure.", "This is the lowest state found from 17 collinear starts. The list's distances and energies, per Fe, are from rougher runs with fewer k-points, on the structure relaxed from parallel spins. With the two compared states relaxed and with the full k-points, the best other state lies 32 meV per Fe higher. The list leaves out further states, from +268 up.", "The ground state leaves out spin–orbit coupling, which is strong on Rh, and can change or remove the moments, and with them the order and any gap."]}}